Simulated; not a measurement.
{"formula": "PtAu2Zn8", "space_group": "C2/m", "property": "Mössbauer parameters", "of": {"nucleus": "197Au"}, "method": {"name": "r²SCAN", "program": "dft", "known_error": "Those of linear gold(I) were 11 to 38% too small, and those of square-planar gold(III) up to 1.9 mm/s off, most of all where the measured one is near zero."}, "notes": ["Spin–orbit coupling is left out, which can move the gradients at and beside Pt and Au. In our tests it moved some heavy elements' by next to nothing, and Bi's in Bi₂Se₃ by over half.", "The line was fitted to shifts from −1.47 to +2.45 mm/s, so one outside that range may be further off."], "structure": {"cell": {"a": 6.773, "b": 12.38, "c": 4.418, "beta": 110.51}, "sites": [["Pt", "2a", 0, 0, 0], ["Au", "4h", 0, 0.3033, 0.5], ["Zn", "4g", 0, 0.2036, 0], ["Zn", "4i", 0.4006, 0, 0.2028], ["Zn", "8j", 0.2015, 0.104, 0.6398]], "relaxed_in": "r²SCAN", "starting_structure": "a calculated one from the Alexandria database"}, "values": {"sites": {"Au": {"isomer_shift_mm_per_s": null, "quadrupole_splitting_mm_per_s": 2.23, "Vzz_1e21_V_per_m2": 20.7, "asymmetry": 0.27, "Vzz_axis": "at 68° to its shortest bond (to Zn)"}}}, "ground_state": {"method": "r²SCAN", "program": "dft", "energy_above_hull_meV_per_atom": 104, "magnetic_order": "none"}, "notes_on_the_results": {"notes": ["The parameters are for atoms at rest. Velocities are for the γ ray of 77.3 keV. The splitting has the sign of eQVzz, for the ground level's tabulated quadrupole moment Q of +547 mb (Stone, IAEA, INDC(NDS)-0833, 2021).", "At Au the isomer shift comes out as +4.35 mm/s.", "By Löwdin's projections in the DFT code, Au's d orbitals hold 9.78 electrons, and dxy + dx²−y² − (dxz + dyz)/2 − dz² is −0.05, with z along the axis of Vzz. These counts move charge from anions to cations, so they compare only between sites with like neighbours, and to about 0.03 electron. A positive imbalance makes Vzz more positive, but uneven p orbitals, which aren't counted, often outweigh it.", "The isomer shift is against a source in Pt, from the density at the nucleus by a straight line that is fitted to the measured shifts of 12 sites. It misses those by nearly a fifth of their range, so the shift isn't given as a value."]}, "run_times": {"this_property": ["r²SCAN single point with electric field gradients (11 atoms, 1,152 k-points): 72 s on 4 vCPUs (Intel Xeon).", "r²SCAN single point with electric field gradients on a coarser k-mesh as a check (11 atoms, 576 k-points): 66 s on 4 vCPUs (Intel Xeon).", "r²SCAN single point (11 atoms, 576 k-points): 30 s on 16 vCPUs (Intel Xeon).", "Together these used 17 vCPU-minutes."]}}